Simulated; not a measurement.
{"series": "CH3C(CH2)CH2* → CH3C(CH)CH2* + H*, on the clean faces of conductors", "what_changes": "the face", "about": "These values are gathered from the members' own records, and the series may have further members that aren't given here. A pair of members is compared in the methods that have both. The methods disagree on it if two put it in opposite orders, each by more than any stated margin, and it's otherwise too close to tell if one is within that margin. Signs are counted likewise. A percentage is null where the mean size is within the margin. Agreement between methods doesn't show that they're right.", "quantities": [{"quantity": "the reaction's energy, in eV", "methods_and_checks": ["Plane-wave PAW DFT. rev-vdW-DF2 made the structures and vibrations, from starts that learned potentials proposed, and r²SCAN+rVV10, optB88-vdW and RPBE are single points on those structures. optB88-vdW is close kin to rev-vdW-DF2, so their agreement shows little, and RPBE has no dispersion, so it binds large fragments too weakly. A star marks what is adsorbed. Each fragment is alone in its cell on a clean face, where a film that grows is crowded and rough. Energies are electronic, with no zero-point energy unless they say so. Against 9 binding energies of H, O and small molecules on Ru, Rh and Ir, derived from measurements, the mean absolute error was 0.33 eV (29% of the mean size) in rev-vdW-DF2, 0.49 (43%) in r²SCAN+rVV10, 0.33 (29%) in optB88-vdW and 0.29 (25%) in RPBE. In rev-vdW-DF2, all of them were too strong. RPBE's error is mostly that of NH₃ and two alkanes, which it binds too weakly or not at all. In rev-vdW-DF2, 7 differences between them of over 0.2 eV (0.61 on average) were 25% off, and 100% had the right sign. So rev-vdW-DF2 missed our pass mark (0.2 eV and 25%, with differences under 50% off and 85% right in sign). Trends between faces are barely tested. No measured case had a halogen, a precursor or a large ligand, or was on Mo or a compound."], "members": [{"member": "Al₃Sc(111)", "rev-vdW-DF2": -0.27, "r²SCAN+rVV10": -0.36, "optB88-vdW": -0.26, "RPBE": -0.11}, {"member": "Al₃Ta(110)", "rev-vdW-DF2": 1.2, "r²SCAN+rVV10": 1.32, "optB88-vdW": 1.19, "RPBE": 1.27}, {"member": "IrAl(110)", "rev-vdW-DF2": 0.1, "r²SCAN+rVV10": 0.06, "optB88-vdW": 0.12, "RPBE": 0.05}, {"member": "Mo(110)", "rev-vdW-DF2": -0.37, "r²SCAN+rVV10": -0.41, "optB88-vdW": -0.37, "RPBE": -0.36}, {"member": "Mo(321)", "rev-vdW-DF2": -0.3, "r²SCAN+rVV10": -0.35, "optB88-vdW": -0.25, "RPBE": -0.21}, {"member": "Mo₃Si(110)", "rev-vdW-DF2": 0.21, "r²SCAN+rVV10": 0.17, "optB88-vdW": 0.35, "RPBE": 0.47}, {"member": "NiAl(110)", "rev-vdW-DF2": 0.09, "r²SCAN+rVV10": -0.18, "optB88-vdW": 0.26, "RPBE": 0.44}, {"member": "RhAl(110)", "rev-vdW-DF2": 0.35, "r²SCAN+rVV10": 0.23, "optB88-vdW": 0.42, "RPBE": 0.41}, {"member": "RuAl(100)", "rev-vdW-DF2": 0.72, "r²SCAN+rVV10": 0.96, "optB88-vdW": 0.63, "RPBE": 0.66}, {"member": "TiN(100)", "rev-vdW-DF2": 1.79, "r²SCAN+rVV10": 1.64, "optB88-vdW": 1.69, "RPBE": 1.52}, {"member": "W(110)", "rev-vdW-DF2": -0.49, "r²SCAN+rVV10": -0.56, "optB88-vdW": -0.48, "RPBE": -0.49}, {"member": "ε-TaN(10-11)", "rev-vdW-DF2": -0.69, "r²SCAN+rVV10": -0.82, "optB88-vdW": -0.7, "RPBE": -0.6}, {"member": "η₂-CuAl(001)", "rev-vdW-DF2": 0.43, "r²SCAN+rVV10": 0.63, "optB88-vdW": 0.32, "RPBE": 0.46}, {"member": "θ-CuAl₂(101)", "note": "CH3C(CH2)CH2* moves an atom of the slab by 0.81 Å, so it doesn't simply lie on the face as that was cut.", "rev-vdW-DF2": 0.2, "r²SCAN+rVV10": 0.12, "optB88-vdW": 0.18, "RPBE": 0.26}], "agreement": {"margin": 0.05, "all methods but RPBE": {"on_each_member's_sign": {"agree": 13, "disagree": 1}, "on_each_pair's_order": {"agree": 84, "disagree": 3, "too_close_to_tell": 4}}, "all methods": {"on_each_member's_sign": {"agree": 12, "disagree": 1, "too_close_to_tell": 1}, "on_each_pair's_order": {"agree": 80, "disagree": 4, "too_close_to_tell": 7}}, "r²SCAN+rVV10 against rev-vdW-DF2": {"on_each_member's_sign": {"agree": 13, "disagree": 1}, "on_each_pair's_order": {"agree": 87, "disagree": 0, "too_close_to_tell": 4}, "mean_difference": -0.0371, "mean_absolute_difference_as_percent_of_the_mean_size": 22.7, "mean_absolute_difference_in_changes_between_members_as_percent_of_their_mean_size": 19.7}, "optB88-vdW against rev-vdW-DF2": {"on_each_member's_sign": {"agree": 14, "disagree": 0}, "on_each_pair's_order": {"agree": 85, "disagree": 2, "too_close_to_tell": 4}, "mean_difference": 0.00929, "mean_absolute_difference_as_percent_of_the_mean_size": 11.2, "mean_absolute_difference_in_changes_between_members_as_percent_of_their_mean_size": 12.2}, "RPBE against rev-vdW-DF2": {"on_each_member's_sign": {"agree": 13, "disagree": 0, "too_close_to_tell": 1}, "on_each_pair's_order": {"agree": 81, "disagree": 2, "too_close_to_tell": 8}, "mean_difference": 0.0571, "mean_absolute_difference_as_percent_of_the_mean_size": 21.6, "mean_absolute_difference_in_changes_between_members_as_percent_of_their_mean_size": 21.1}}}, {"quantity": "the barrier, as the rise from the reactants to the highest of them, the top and the products, in eV", "methods_and_checks": ["Plane-wave PAW DFT. rev-vdW-DF2 made the structures and vibrations, from starts that learned potentials proposed, and r²SCAN+rVV10, optB88-vdW and RPBE are single points on those structures. optB88-vdW is close kin to rev-vdW-DF2, so their agreement shows little, and RPBE has no dispersion, so it binds large fragments too weakly. A star marks what is adsorbed. Each fragment is alone in its cell on a clean face, where a film that grows is crowded and rough. Energies are electronic, with no zero-point energy unless they say so. Against 15 barriers of small molecules on Ru, Rh, Ir and NiAl, derived from measurements (three are those of functionals that match molecular beams, one of them RPBE), the mean absolute error was 0.41 eV (46% of the mean size) in rev-vdW-DF2, 0.50 (55%) in r²SCAN+rVV10, 0.35 (39%) in optB88-vdW and 0.16 (18%) in RPBE. On average rev-vdW-DF2 put the 7 from the gas 0.56 eV (77%) too low, the 5 splittings on the surface 0.29 eV (31%) too low and the 3 recombinations 0.28 eV (22%) too high. In rev-vdW-DF2, 29 differences between them of over 0.2 eV (0.87 on average) were 58% off, and 86% had the right sign. So rev-vdW-DF2 missed our pass mark (0.2 eV and 25%, with differences under 50% off and 85% right in sign). RPBE met it. Trends between faces are barely tested. No measured case had a halogen, a precursor or a large ligand, or was on Mo or a silicide."], "members": [{"member": "Al₃Sc(111)", "rev-vdW-DF2": 0.88, "r²SCAN+rVV10": 0.86, "optB88-vdW": 0.93, "RPBE": 1.01}, {"member": "Al₃Ta(110)", "note": "The minimum just after the top lies 0.34 eV below the products apart, so the way back from there is that much higher.", "rev-vdW-DF2": 1.43, "r²SCAN+rVV10": 1.52, "optB88-vdW": 1.47, "RPBE": 1.47}, {"member": "IrAl(110)", "rev-vdW-DF2": 0.71, "r²SCAN+rVV10": 0.69, "optB88-vdW": 0.76, "RPBE": 0.66}, {"member": "Mo(110)", "rev-vdW-DF2": 0.52, "r²SCAN+rVV10": 0.57, "optB88-vdW": 0.54, "RPBE": 0.54}, {"member": "Mo(321)", "rev-vdW-DF2": 0.84, "r²SCAN+rVV10": 0.89, "optB88-vdW": 0.97, "RPBE": 1.05}, {"member": "Mo₃Si(110)", "rev-vdW-DF2": 0.88, "r²SCAN+rVV10": 0.91, "optB88-vdW": 1.06, "RPBE": 1.15}, {"member": "NiAl(110)", "rev-vdW-DF2": 0.79, "r²SCAN+rVV10": 0.61, "optB88-vdW": 0.97, "RPBE": 1.1}, {"member": "RhAl(110)", "rev-vdW-DF2": 0.85, "r²SCAN+rVV10": 0.78, "optB88-vdW": 0.93, "RPBE": 0.92}, {"member": "RuAl(100)", "rev-vdW-DF2": 1.48, "r²SCAN+rVV10": 1.56, "optB88-vdW": 1.52, "RPBE": 1.47}, {"member": "TiN(100)", "rev-vdW-DF2": 1.99, "r²SCAN+rVV10": 2.02, "optB88-vdW": 2.07, "RPBE": 1.85}, {"member": "W(110)", "rev-vdW-DF2": 0.41, "r²SCAN+rVV10": 0.46, "optB88-vdW": 0.42, "RPBE": 0.43}, {"member": "ε-TaN(10-11)", "rev-vdW-DF2": 0.83, "r²SCAN+rVV10": 0.86, "optB88-vdW": 0.83, "RPBE": 0.71}, {"member": "η₂-CuAl(001)", "rev-vdW-DF2": 1.34, "r²SCAN+rVV10": 1.55, "optB88-vdW": 1.29, "RPBE": 1.36}, {"member": "θ-CuAl₂(101)", "note": "CH3C(CH2)CH2* moves an atom of the slab by 0.81 Å, so it doesn't simply lie on the face as that was cut.", "rev-vdW-DF2": 1.19, "r²SCAN+rVV10": 1.08, "optB88-vdW": 1.25, "RPBE": 1.26}], "agreement": {"margin": 0.05, "all methods but RPBE": {"on_each_member's_sign": {"agree": 14, "disagree": 0}, "on_each_pair's_order": {"agree": 71, "disagree": 3, "too_close_to_tell": 17}}, "all methods": {"on_each_member's_sign": {"agree": 14, "disagree": 0}, "on_each_pair's_order": {"agree": 69, "disagree": 5, "too_close_to_tell": 17}}, "r²SCAN+rVV10 against rev-vdW-DF2": {"on_each_member's_sign": {"agree": 14, "disagree": 0}, "on_each_pair's_order": {"agree": 74, "disagree": 1, "too_close_to_tell": 16}, "mean_difference": 0.0157, "mean_absolute_difference_as_percent_of_the_mean_size": 7.2, "mean_absolute_difference_in_changes_between_members_as_percent_of_their_mean_size": 21.9}, "optB88-vdW against rev-vdW-DF2": {"on_each_member's_sign": {"agree": 14, "disagree": 0}, "on_each_pair's_order": {"agree": 75, "disagree": 0, "too_close_to_tell": 16}, "mean_difference": 0.0621, "mean_absolute_difference_as_percent_of_the_mean_size": 6.9, "mean_absolute_difference_in_changes_between_members_as_percent_of_their_mean_size": 15.5}, "RPBE against rev-vdW-DF2": {"on_each_member's_sign": {"agree": 14, "disagree": 0}, "on_each_pair's_order": {"agree": 74, "disagree": 2, "too_close_to_tell": 15}, "mean_difference": 0.06, "mean_absolute_difference_as_percent_of_the_mean_size": 10.5, "mean_absolute_difference_in_changes_between_members_as_percent_of_their_mean_size": 32.0}}}]}